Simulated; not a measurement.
{"formula": "LaY2Zr", "space_group": "R3m", "property": "magnetic ground state among collinear orders", "method": {"name": "r²SCAN", "program": "dft", "known_error": "On metals with no moment on V to Ni or in an f shell in our tests, it told rightly whether a magnet has a net moment or is an antiferromagnet in 4 of 7, gave moments to 7 of 18 that have no magnetic order, and made weak magnets' moments several times too large. Its competing phases and elements may have used any of our builds. Put on one zero, their energies agreed within 0.13 meV per atom in nine of ten, but about one magnetic run in fifty ended in another state."}, "notes": ["The moments are spins alone, and a site's is that within a sphere whose radius is about 0.4 of its atom's shortest bond.", "A label such as Y1 counts that element's sites, in the structure's order.", "The polarisation is averaged over about 0.1 eV."], "caution": "Some of these results are doubtful; see the notes after them.", "values": {"magnetic_order": "ferrimagnetic", "kind_of_order_is_decided_in_this_method": true, "net_moment_μB_per_formula_unit": 0.03, "magnetisation_T": 0.003, "site_moments_μB": {"La": 0.09, "Y1": -0.06}, "spin_polarisation_at_fermi_level_percent": 1, "list_of_orders": [{"order": "weak moments", "energy_meV_per_magnetic_atom": 0}, {"order": "no moments", "energy_meV_per_magnetic_atom": 8.5}]}, "structure": {"cell": {"a": 3.543, "c": 34.44}, "sites": [["La", "3a", 0, 0, 0], ["Y", "3a", 0, 0, 0.4222], ["Y", "3a", 0, 0, 0.5744], ["Zr", "3a", 0, 0, 0.1647]], "relaxed_in": "r²SCAN", "starting_structure": "a calculated one from the Alexandria database"}, "ground_state": {"method": "r²SCAN", "program": "dft", "energy_above_hull_meV_per_atom": 104}, "notes_on_the_results": {"notes": ["By their coarse meshes of k-points, the list's energies can be several meV off.", "Spins are parallel out to 3.54 Å, and opposed in all of the La–Y1 pairs at 3.68 Å and in all at 5.11 Å. DFT often gives a metal weak moments that the real one lacks, so this one's may not be real.", "This is the lowest state found from seven collinear starts. The list's distances and energies, per magnetic atom, are from rougher runs with fewer k-points, on the structure relaxed from parallel spins. With the two compared states relaxed and with the full k-points, the best other state whose large spins aren't parallel, which has no moments, lies 6.7 meV per magnetic atom higher. The atoms that count as magnetic here are all of the La and half of the Y."]}}